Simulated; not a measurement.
{"formula": "Ba2BiScO5", "space_group": "Cmc2_1", "property": "Seebeck coefficient against doping and temperature", "of": {"carriers": "electrons"}, "method": {"name": "Boltzmann equation at a constant relaxation time, on HSE06's bands with spin–orbit coupling, as our own script fitted them to its levels and r²SCAN's", "program": "The DFT code and BoltzTraP2 26.3.1", "known_error": "In our only tests with gaps over 1 eV in r²SCAN, on three oxides and TiCoSb, whose gaps reach 2.2 eV, it fell short of all 14 measured coefficients, typically by a third. Our checks add no k-points between the lines that a note describes, so a value can occasionally be off by several times what they show, above all where many bands cross near an edge, as in a supercell."}, "notes": ["Each mass is that of one parabolic band with as many electrons and the same conductivity or Seebeck coefficient.", "While one sign of carrier conducts, the coefficient depends on how the relaxation time changes with energy, and not on its length. The second set of values has scattering in proportion to the density of states, which in doped crystals missed measurements by more, nearly always falling short, and sometimes had the wrong sign.", "The highest power factor is sought among the dopings of 10¹⁷ to 10²¹ per cm³ that give the coefficient the carriers' own sign, and leave the Fermi level within 0.5 eV of the gap.", "Doping only moves the Fermi level in the static crystal's bands, which is crude at 10²¹ per cm³. Phonon drag and polarons are left out, and whether the crystal can be so doped or so heated isn't calculated.", "The remaining notes are on the crystal's structure and ground state.", "With spin–orbit coupling a gap in r²SCAN is usually too narrow, so it needn't be nearer the real one than the gap without."], "caution": "Some of these results are doubtful; see the notes after them.", "values": {"net_doping_per_cm3": [1e+18, 1e+19, 1e+20, 1e+21], "seebeck_coefficient_microvolt_per_K": {"300 K": [-610, -412, -218, -62], "600 K": [-684, -486, -288, -99], "900 K": [-717, -518, -320, -121]}, "seebeck_coefficient_with_scattering_by_density_of_states_microvolt_per_K": {"300 K": [-577, -379, -185, -70], "600 K": [-668, -470, -275, -119], "900 K": [-722, -523, -327, -145]}, "seebeck_coefficient_by_axis_microvolt_per_K": {"a": {"300 K": [-613, -415, -221, -67], "600 K": [-689, -491, -294, -104], "900 K": [-722, -524, -325, -125]}, "b": {"300 K": [-579, -380, -181, 24], "600 K": [-618, -419, -219, -1], "900 K": [-640, -441, -240, null]}, "c": {"300 K": [null, null, null, null], "600 K": [null, null, null, null], "900 K": [null, null, null, null]}}, "conductivity_over_relaxation_time_1e18_per_ohm_m_s": {"300 K": [0.025, 0.25, 2.5, 23], "600 K": [0.024, 0.24, 2.4, 22], "900 K": [0.023, 0.23, 2.2, 21]}, "conductivity_over_relaxation_time_by_axis_1e18_per_ohm_m_s": {"a": {"300 K": [0.066, 0.66, 6.6, 64], "600 K": [0.065, 0.65, 6.4, 62], "900 K": [0.063, 0.63, 6.3, 61]}, "b": {"300 K": [0.0057, 0.057, 0.54, 1.8], "600 K": [0.0036, 0.036, 0.34, 1.4], "900 K": [0.0025, 0.024, 0.23, null]}, "c": {"300 K": [null, null, null, null], "600 K": [null, null, null, null], "900 K": [null, null, null, null]}}, "fermi_level_above_the_conduction_band_bottom_eV": {"300 K": [-0.12, -0.06, 0.0, 0.14], "600 K": [-0.29, -0.18, -0.05, 0.13], "900 K": [-0.48, -0.3, -0.12, 0.12]}, "conductivity_mass_in_electron_masses": {"300 K": [1.1, 1.1, 1.1, 1.2], "600 K": [1.2, 1.2, 1.2, 1.3], "900 K": [1.2, 1.2, 1.3, 1.3]}, "seebeck_mass_in_electron_masses": {"300 K": [2.5, 2.5, 2.4, 2.1], "600 K": [2.2, 2.2, 2.2, 1.8], "900 K": [1.9, 1.9, 1.9, 1.5]}, "highest_power_factor_over_relaxation_time_1e10_W_per_m_K2_s": {"300 K": 14, "600 K": 28, "900 K": 36}, "doping_at_that_power_factor_per_cm3": {"300 K": 3e+20, "600 K": 4e+20, "900 K": 5e+20}, "seebeck_coefficient_at_that_power_factor_microvolt_per_K": {"300 K": -148, "600 K": -170, "900 K": -178}, "gap_of_these_bands_eV": 2.78}, "structure": {"cell": {"a": 3.636, "b": 15.029, "c": 11.19}, "sites": [["Ba", "4a", 0, 0.1057, 0], ["Ba", "4a", 0, 0.1351, 0.3874], ["Bi", "4a", 0, 0.2118, 0.6801], ["Sc", "4a", 0, 0.4712, 0.2291], ["O", "4a", 0, 0.0655, 0.6557], ["O", "4a", 0, 0.286, 0.0397], ["O", "4a", 0, 0.3293, 0.3048], ["O", "4a", 0, 0.3995, 0.6796], ["O", "4a", 0, 0.4932, 0.8986]], "relaxed_in": "r²SCAN", "starting_structure": "a calculated one from the Alexandria database"}, "ground_state": {"method": "r²SCAN", "program": "dft", "energy_above_hull_meV_per_atom": 99, "magnetic_order": "none"}, "notes_on_the_results": {"notes": ["The bands are r²SCAN's, corrected by a fit to HSE06's own levels at 39 k-points. Near the edges the fit misses a point that is left out of it by about 8 meV, on average.", "The bands have a gap of 2.78 eV, against a gap of 2.15 eV in r²SCAN with spin–orbit coupling.", "Within 0.3 eV of their bottom, the conduction bands have minima at Γ (one valley) and at the zone-boundary point k = (0, 0, 0.5) (one valley, in one spin–orbit branch, 0.03 eV higher). Here k is in the reciprocal axes of the conventional cell. Valleys with a barrier of under 15 meV between them count as one. Where the coupling parts the spins, a valley that is named for a point may lie beside it. Where two bands cross, the interpolation can make the crossing look like a valley.", "The sums count the calculated bands' states within 1.2 eV of the band edges, with BoltzTraP2's limit on the Fermi function's argument (fd._FD_XMAX) set to 60. For the second set, our script finds the mean squared velocity at each energy in bins of 0.005 meV, on up to eight randomly shifted k-meshes.", "BoltzTraP2 interpolated the bands from 345 k-points that symmetry leaves distinct, and misses further points near the edges by about 1 meV. The crystal's lattice planes lie up to 11.2 Å apart, so each k-point near a band edge was put on a line of 12 across the zone, at right angles to those planes. As a check, the sums were repeated with lines of half as many, and with a Fourier series that is smoother from one line to the next, each time with other random shifts. That changes the given tables of Seebeck coefficients and conductivities by 2% or less, with a coefficient's size taken as at least 86 μV/K and at most 500. Any that it changes by over 5%, or doesn't give, is null, as is an axis's coefficient wherever its conductivity is. So is any mass or power factor that rests on one, or itself changes by over 10%, or whose best doping isn't settled. The values along an axis are null wherever it conducts under 2% as well as the best, since the fit's errors of a few meV can exceed the bands' own dispersion along it.", "The values without an axis are for grains of all orientations side by side. It can conduct under 5% as well along b and along c as it does at best, so the coefficient there is of little use.", "The remaining notes are on the crystal's structure and ground state.", "Without spin–orbit coupling, a wide gap in r²SCAN of an oxide of Bi is typically within about 10% of the measured edge of absorption."]}, "run_times": {"this_property": ["r²SCAN+SOC single point with band energies, 6 runs (18 atoms, 40 k-points): from 36 s (bands at 24 k-points) to 96 s (bands at 57 k-points) on 16 vCPUs (Intel Xeon), summing to 5.9 min.", "Gaussian-process model of a hybrid's correction to the bands, 3 runs: 2 to 3 s each on 4 vCPUs (Intel Xeon), summing to 8 s.", "HSE06+SOC single point with band energies, 3 runs (18 atoms, 20 k-points, light settings): from 2.6 min to 5.1 min (both of those: bands at 9 k-points) on 32 vCPUs (Intel Xeon), summing to 12 min.", "r²SCAN+SOC single point with band energies, 3 runs (18 atoms, 40 k-points): from 2.8 min to 3.5 min (both of those: bands at 70 k-points) on 16 vCPUs (Intel Xeon), summing to 9.6 min.", "BoltzTraP2, band interpolation and Boltzmann transport, 3 runs (18 atoms, 14 bands): from 17 s (213 irreducible k-points) to 19 s (345 irreducible k-points) on 4 vCPUs (AMD EPYC), summing to 55 s.", "BoltzTraP2, band interpolation and search for valleys (18 atoms, 14 bands, 142 irreducible k-points): 3 s on 4 vCPUs (AMD EPYC).", "Together these used 10 vCPU-hours."]}}